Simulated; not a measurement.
{"material": "amorphous SiO₂/largely crystalline HfO₂ with an oxide layer of 75% Tb and 25% Ca", "family": "dipole layers between amorphous silica and largely crystalline hafnia", "design": {"dopant": "Tb", "codopant": "Ca", "share": 25}, "added_cations_1e14_per_cm2": {"Ca": 1.81, "Tb": 5.44}, "method": "Learned potentials made this structure. NEP89 quenched the two films, and PET-MAD relaxed them, and then, with every mass set to 25 u, melted the middle of the stack at 5000 K, held it at 3200 K for 4.5 ps, cooled it to 1400 K in 9 ps and then to 100 K, and relaxed it. r²SCAN in our DFT code at 500 eV (PAW, Γ point, dipole correction) then relaxed it for up to 12 steps, towards 0.12 eV/Å. Atoms tagged 0 stayed where the potentials put them, and those tagged 2 moved as one body. The undoped stacks' and crystalline oxides' values were calculated beforehand in our DFT code, with the same PAW files. A threshold shift is the vacuum step of a blank, which is the same stack with a layer of HfO₂, less this stack's. The learned potential is poor for open 4f shells, so it melted Y in place of Tb, and only the DFT relaxation tells the two apart. There Tb is trivalent, with its 4f electrons held in the core, so their levels are left out of the gap.", "check_against_measurements": "This method missed its check: for six elements, differences between mean shifts were 0.32 V off, where 0.25 was allowed and predicting no change gives 0.44. That supports a large change's direction, and not its size. The other quantities are unchecked. No measured shift was compared for Ca. No measured shift was compared for Tb.", "limits": "There is no silicon channel, gate metal or fixed charge, and the layer was put at the interface by hand. The potentials have no explicit long-range electrostatics. PET-MAD's energies favour large dipoles more than r²SCAN's do, so it probably exaggerates differences between layers. The slab's free faces can set its gap. The melt's height is fixed by an assumed volume for each oxide, which the added thickness mostly repeats.", "note": "This is one small glass. Its step scatters from glass to glass by 0.6 to 1.2 V, depending on the layer, so only the mean of many is a prediction. A state's shares are as our DFT code divides it among the atoms, and another division would give other shares.", "caution": "Some of these results are doubtful; see the notes after them.", "zero_of_the_shifts": "The blank only adds HfO₂ to HfO₂, which should shift nothing, yet its vacuum step lies 0.26 ± 0.05 V from that of the stack with no layer, for an unknown cause. So the zero of these shifts is unsure by about that much, and those from the blank were mostly more negative than the measured ones.", "threshold_shift_of_all_cells_V": {"mean": -0.544, "standard_error": 0.074, "cells": 127, "mean_from_the_stack_with_no_layer": -0.282}, "r2SCAN": {"vacuum_step_hafnia_less_silica_eV": -1.644, "slab_gap_eV": 4.494, "highest_filled_state_shares": {"Si": 0.01, "O": 0.95, "Hf": 0.02, "Tb": 0.02, "Ca": 0.0}, "lowest_empty_state_shares": {"Si": 0.0, "O": 0.4, "Hf": 0.6, "Tb": 0.0, "Ca": 0.0}, "threshold_shift_V": 0.397, "largest_force_left_eV_per_angstrom": 0.102, "dopants": {"Ca": {"effective_coordination_number": 5.13, "oxygen_bond_angstrom": 2.385, "share_of_its_oxygens_on_Si": 0.56, "share_of_its_oxygens_on_Hf": 0.56}, "Tb": {"effective_coordination_number": 5.21, "oxygen_bond_angstrom": 2.256, "share_of_its_oxygens_on_Si": 0.52, "share_of_its_oxygens_on_Hf": 0.43}}, "Si_O_Si_bridges": 40, "oxygens_on_one_Si": 16, "O_O_bonds": 0}, "structure_from_the_learned_potentials": {"cell_angstrom": [10.5, 10.5, 29.0], "elements": "Si O O O O O O Si O Si O O Si O Si Si O O O O O O O Si O Si Si Si O Si O O Si O Si O O O Si Si O O O O O O Si Si O O O O O O Si Si O O O O O Si Si O O O O Si O Si O Si Hf O O Hf O O Hf Hf Hf O O Hf O O Hf O O O O O O Hf Hf O O Hf O O O O O O O O Hf O O Hf O O Hf Hf O O Hf O O O O O O Hf O Hf O O O Hf O O O Hf Hf Hf Hf O O O O O Hf Hf Tb O Ca O Ca O O O Tb Tb Tb O O O O O Tb O Tb", "tags": "1110101010101110100110010101011000111110100101100001110011010011010000012111122211122211212122121112111211122212212212112221211112122121212122221111111111111111111", "positions_angstrom": [[0.539, 4.106, 13.446], [2.916, 9.107, 11.668], [10.125, 5.41, 13.726], [4.388, 4.452, 6.123], [9.253, 6.444, 11.525], [7.135, 4.186, 6.056], [9.895, 1.03, 11.11], [8.097, 5.47, 6.432], [0.07, 3.006, 14.602], [2.338, 1.19, 5.867], [6.54, 1.291, 9.884], [5.652, 2.505, 7.5], [5.429, 7.521, 9.722], [6.709, 6.506, 10.015], [4.367, 9.114, 15.611], [0.326, 8.301, 8.492], [10.146, 8.968, 12.021], [5.387, 7.601, 8.101], [7.51, 8.94, 7.034], [7.798, 10.31, 11.983], [2.402, 3.586, 16.206], [2.685, 3.723, 7.835], [7.8, 0.941, 7.625], [9.434, 10.413, 12.2], [9.202, 10.196, 5.479], [6.997, 3.891, 11.739], [0.176, 9.542, 5.81], [8.772, 6.045, 13.021], [9.549, 5.746, 5.731], [0.586, 2.143, 11.097], [8.164, 7.32, 13.73], [5.148, 8.707, 5.839], [6.307, 1.23, 8.272], [0.181, 9.492, 7.424], [2.518, 8.014, 10.539], [4.345, 10.391, 16.637], [9.711, 8.12, 9.625], [3.858, 7.122, 10.17], [7.298, 5.24, 9.171], [5.132, 10.328, 6.095], [9.708, 2.114, 17.613], [1.743, 5.409, 5.895], [5.978, 4.854, 8.337], [7.465, 2.338, 12.194], [0.517, 6.892, 7.702], [3.459, 2.026, 9.621], [3.195, 3.62, 14.738], [0.481, 6.482, 6.128], [0.49, 7.967, 5.342], [2.345, 2.781, 5.41], [3.814, 0.568, 5.55], [5.757, 8.776, 10.652], [1.77, 8.642, 9.228], [9.832, 0.326, 13.711], [2.765, 4.144, 6.265], [6.256, 7.944, 6.77], [7.719, 4.156, 10.304], [5.357, 0.763, 12.161], [8.501, 5.274, 8.007], [0.171, 3.48, 11.984], [6.557, 0.323, 5.432], [7.849, 10.387, 6.363], [6.806, 1.004, 11.454], [1.27, 7.092, 11.14], [1.267, 0.123, 5.238], [0.942, 2.526, 9.569], [5.297, 0.058, 7.721], [2.272, 2.344, 8.581], [1.971, 1.234, 7.451], [5.749, 4.013, 6.946], [7.004, 6.656, 6.152], [10.231, 7.629, 11.092], [9.956, 2.136, 23.327], [7.005, 9.215, 18.086], [4.595, 4.328, 15.012], [3.085, 3.922, 18.417], [1.864, 3.902, 20.084], [3.558, 3.885, 23.754], [2.116, 7.384, 22.232], [4.706, 5.633, 23.32], [0.79, 2.317, 16.382], [5.774, 9.009, 14.736], [3.337, 9.354, 14.362], [9.954, 5.636, 23.336], [5.956, 5.634, 21.735], [5.998, 0.383, 23.701], [8.309, 0.328, 18.106], [7.869, 0.536, 16.048], [8.806, 7.387, 23.762], [7.001, 3.854, 20.072], [8.81, 0.392, 23.762], [7.08, 0.376, 20.113], [8.807, 3.884, 23.757], [4.705, 9.131, 23.325], [0.391, 5.66, 19.605], [0.706, 9.129, 21.75], [7.26, 3.751, 16.023], [5.683, 2.129, 19.66], [9.555, 5.73, 18.041], [0.749, 3.887, 23.7], [4.536, 0.207, 19.512], [4.098, 7.752, 16.466], [1.77, 2.164, 18.214], [3.234, 9.132, 21.938], [9.847, 3.824, 19.775], [4.367, 5.468, 17.906], [3.072, 7.235, 18.216], [8.485, 2.137, 21.938], [0.75, 0.386, 23.7], [7.371, 7.386, 22.228], [6.919, 5.665, 18.154], [3.558, 7.384, 23.752], [9.957, 9.135, 23.337], [5.658, 5.596, 19.656], [8.484, 9.138, 21.951], [3.23, 5.634, 21.937], [0.504, 9.124, 19.533], [0.712, 2.135, 21.744], [2.108, 9.097, 18.105], [4.29, 2.249, 17.99], [0.704, 5.639, 21.748], [3.236, 2.133, 21.943], [5.999, 3.891, 23.7], [0.372, 2.124, 19.719], [3.558, 0.382, 23.756], [5.863, 9.153, 19.695], [9.854, 7.462, 19.848], [1.846, 0.376, 20.033], [4.592, 7.512, 19.496], [7.372, 0.387, 22.234], [1.87, 7.376, 20.026], [8.483, 5.637, 21.947], [5.998, 7.38, 23.696], [8.359, 7.365, 18.303], [7.369, 3.887, 22.228], [3.042, 0.452, 18.183], [4.705, 2.134, 23.333], [7.107, 7.39, 20.072], [5.959, 2.14, 21.75], [4.507, 3.885, 19.9], [0.748, 7.386, 23.71], [5.959, 9.13, 21.743], [2.12, 3.884, 22.227], [2.121, 0.383, 22.229], [1.815, 0.29, 13.829], [2.142, 4.347, 13.655], [5.714, 1.882, 16.241], [1.822, 5.624, 18.116], [8.393, 2.305, 14.514], [9.796, 0.408, 19.629], [1.812, 1.512, 11.96], [7.701, 4.794, 12.915], [7.93, 8.917, 15.185], [4.883, 9.143, 12.53], [6.072, 5.606, 16.095], [9.566, 9.087, 17.861], [1.532, 0.628, 15.988], [6.974, 1.966, 18.158], [7.674, 7.239, 16.381], [3.368, 2.104, 14.125], [8.268, 3.886, 18.142], [5.415, 3.882, 11.714], [3.885, 2.381, 11.646]]}, "structure_after_r2SCAN": {"cell_angstrom": [10.5, 10.5, 29.0], "elements": "Si O O O O O O Si O Si O O Si O Si Si O O O O O O O Si O Si Si Si O Si O O Si O Si O O O Si Si O O O O O O Si Si O O O O O O Si Si O O O O O Si Si O O O O Si O Si O Si Hf O O Hf O O Hf Hf Hf O O Hf O O Hf O O O O O O Hf Hf O O Hf O O O O O O O O Hf O O Hf O O Hf Hf O O Hf O O O O O O Hf O Hf O O O Hf O O O Hf Hf Hf Hf O O O O O Hf Hf Tb O Ca O Ca O O O Tb Tb Tb O O O O O Tb O Tb", "tags": "1110101010101110100110010101011000111110100101100001110011010011010000012111122211122211212122121112111211122212212212112221211112122121212122221111111111111111111", "positions_angstrom": [[0.332, 3.84, 13.355], [2.846, 9.273, 11.57], [10.089, 5.247, 13.631], [4.388, 4.452, 6.123], [9.372, 6.297, 11.398], [7.135, 4.186, 6.056], [9.83, 0.848, 10.928], [8.097, 5.47, 6.432], [-0.213, 2.825, 14.525], [2.338, 1.19, 5.867], [6.5, 1.255, 9.882], [5.652, 2.505, 7.5], [5.538, 7.585, 9.703], [6.749, 6.507, 10.01], [4.186, 8.572, 15.379], [0.326, 8.301, 8.492], [10.206, 8.899, 12.032], [5.387, 7.601, 8.101], [7.51, 8.94, 7.034], [7.775, 10.236, 11.994], [2.109, 3.081, 15.993], [2.685, 3.723, 7.835], [7.8, 0.941, 7.625], [9.407, 10.327, 12.127], [9.202, 10.196, 5.479], [6.937, 3.81, 11.683], [0.176, 9.542, 5.81], [8.798, 5.931, 12.879], [9.549, 5.746, 5.731], [0.476, 2.018, 10.983], [8.297, 7.296, 13.489], [5.148, 8.707, 5.839], [6.307, 1.23, 8.272], [0.181, 9.492, 7.424], [2.535, 8.089, 10.502], [4.125, 9.834, 16.409], [9.744, 8.139, 9.647], [3.984, 7.284, 10.339], [7.305, 5.22, 9.165], [5.132, 10.328, 6.095], [9.406, 1.569, 17.312], [1.743, 5.409, 5.895], [5.978, 4.854, 8.337], [7.403, 2.258, 12.144], [0.517, 6.892, 7.702], [3.455, 1.986, 9.598], [2.942, 3.14, 14.577], [0.481, 6.482, 6.128], [0.49, 7.967, 5.342], [2.345, 2.781, 5.41], [3.814, 0.568, 5.55], [5.927, 8.892, 10.519], [1.816, 8.619, 9.154], [9.86, 0.304, 13.597], [2.765, 4.144, 6.265], [6.256, 7.944, 6.77], [7.676, 4.091, 10.26], [5.332, 0.625, 12.172], [8.501, 5.274, 8.007], [-0.084, 3.28, 11.886], [6.557, 0.323, 5.432], [7.849, 10.387, 6.363], [6.76, 0.897, 11.434], [1.352, 7.114, 11.118], [1.267, 0.123, 5.238], [0.905, 2.511, 9.506], [5.297, 0.058, 7.721], [2.272, 2.344, 8.581], [1.971, 1.234, 7.451], [5.749, 4.013, 6.946], [7.004, 6.656, 6.152], [10.285, 7.566, 11.077], [9.605, 1.61, 23.01], [6.68, 8.686, 17.743], [4.339, 3.842, 14.785], [2.753, 3.401, 18.127], [1.519, 3.388, 19.78], [3.207, 3.359, 23.436], [1.765, 6.857, 21.915], [4.356, 5.107, 23.003], [0.512, 1.756, 16.096], [5.624, 8.524, 14.553], [3.195, 8.822, 14.12], [9.603, 5.109, 23.018], [5.605, 5.108, 21.418], [5.647, -0.143, 23.384], [7.954, -0.157, 17.857], [7.561, 0.142, 15.806], [8.456, 6.86, 23.445], [6.654, 3.34, 19.765], [8.459, -0.134, 23.445], [6.75, -0.165, 19.792], [8.456, 3.358, 23.44], [4.354, 8.604, 23.008], [0.074, 5.134, 19.295], [0.355, 8.602, 21.433], [6.937, 3.277, 15.774], [5.308, 1.587, 19.348], [9.244, 5.208, 17.756], [0.398, 3.361, 23.383], [4.204, -0.324, 19.182], [3.906, 7.191, 16.198], [1.434, 1.662, 17.927], [2.883, 8.606, 21.621], [9.519, 3.294, 19.483], [4.047, 4.938, 17.628], [2.756, 6.71, 17.907], [8.134, 1.61, 21.621], [0.399, -0.141, 23.383], [7.02, 6.859, 21.911], [6.604, 5.174, 17.89], [3.207, 6.857, 23.435], [9.606, 8.608, 23.02], [5.319, 5.06, 19.362], [8.133, 8.611, 21.634], [2.879, 5.108, 21.62], [0.186, 8.609, 19.201], [0.362, 1.608, 21.427], [1.783, 8.552, 17.771], [3.947, 1.725, 17.677], [0.353, 5.112, 21.431], [2.886, 1.606, 21.626], [5.648, 3.364, 23.383], [0.03, 1.596, 19.408], [3.208, -0.145, 23.439], [5.523, 8.63, 19.369], [9.532, 6.966, 19.524], [1.506, -0.158, 19.697], [4.261, 6.993, 19.192], [7.021, -0.14, 21.917], [1.543, 6.856, 19.715], [8.132, 5.11, 21.63], [5.647, 6.854, 23.379], [8.037, 6.826, 18.02], [7.018, 3.36, 21.911], [2.699, -0.068, 17.802], [4.354, 1.607, 23.016], [6.776, 6.886, 19.773], [5.608, 1.614, 21.433], [4.163, 3.346, 19.613], [0.397, 6.86, 23.393], [5.608, 8.603, 21.426], [1.769, 3.357, 21.91], [1.77, -0.144, 21.912], [1.737, -0.162, 13.481], [1.964, 3.912, 13.48], [5.396, 1.41, 15.913], [1.502, 5.112, 17.812], [8.169, 1.939, 14.4], [9.457, -0.131, 19.333], [1.7, 1.402, 11.834], [7.621, 4.784, 12.81], [7.78, 8.495, 15.156], [4.864, 8.942, 12.391], [5.746, 5.169, 15.845], [9.214, 8.585, 17.477], [1.429, 0.127, 15.771], [6.621, 1.458, 17.878], [7.434, 6.645, 16.081], [3.197, 1.626, 14.001], [7.936, 3.37, 17.848], [5.357, 3.799, 11.67], [3.817, 2.254, 11.648]]}, "notes_on_the_results": {"known_limit": "Where our DFT code holds a lanthanide's 4f shell in the core, it uses pslibrary's PAW files with an added f projector. That projector was set by agreement with VASP, so a repeat in VASP isn't wholly independent. "}, "run_times": ["melt and quench of 2 cells with the learned potential PET-MAD, 64 runs (163 atoms): 2,043 to 5,479 s each on 4 vCPUs (AMD EPYC, Intel Xeon).", "r²SCAN relaxation in our DFT code, 127 runs (163 atoms): 131 to 1,026 s each on 16 vCPUs (AMD EPYC, Intel Xeon).", "HSE06 single point in our DFT code, 4 runs (163 atoms): 568 to 912 s each on 16 vCPUs (AMD EPYC, Intel Xeon)."]}